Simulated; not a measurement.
{"formula": "CaYMn2O6", "space_group": "Pmn2_1", "property": "Bader charges", "method": {"name": "r²SCAN+U (U = 1.7 eV on Mn), with Bader's analysis of the density", "program": "our DFT code", "known_error": "In our tests on over 100 crystals, our DFT code's and VASP's mean charges of an element differed by 0.01 e in the median, and by about 0.3 e at most, in perchlorates, where our DFT code's match a calculation with all the electrons."}, "notes": ["A Bader charge is not an oxidation state: in a salt it's usually smaller, and in an alloy it also counts how the atoms share the space.", "Our own script averages the atoms' charges, and gives any maximum of the density on a bond between two like atoms of a non-metal or metalloid to those atoms.", "Electrons between the atoms, as in an electride, count as an atom's unless the density has a maximum there.", "The remaining notes are on the crystal's structure and ground state.", "r²SCAN+U can choose the wrong magnetic order, or give one to a crystal that really has none."], "caution": "The crystal's structure or ground state is in some doubt; see the notes after the results.", "values": {"mean_charges_e": {"Ca": 1.6, "Y": 2.25, "Mn": 1.9, "O": -1.28}, "mean_basin_volumes_Å3": {"Ca": 11.0, "Y": 12.0, "Mn": 7.0, "O": 11.8}}, "structure": {"cell": {"a": 7.483, "b": 5.461, "c": 5.286}, "sites": [["Ca", "2a", 0, 0.1992, 0], ["Y", "2a", 0, 0.6886, 0.4742], ["Mn", "4b", 0.25, 0.2461, 0.4887], ["O", "2a", 0, 0.2774, 0.5703], ["O", "2a", 0, 0.7731, 0.8934], ["O", "4b", 0.2022, 0.9498, 0.29], ["O", "4b", 0.2061, 0.4604, 0.1986]], "relaxed_in": "r²SCAN+U (U = 1.7 eV on Mn)", "starting_structure": "a calculated one from the Materials Project"}, "ground_state": {"method": "r²SCAN+U", "program": "our DFT code", "energy_above_hull_meV_per_atom": 0, "magnetic_order": "ferromagnetic"}, "notes_on_the_results": {"notes": ["The remaining notes are on the crystal's structure and ground state.", "The crystal's relaxation began in space group Pm with 20 atoms in the primitive cell, and ended within 0.03 Å of the higher symmetry of space group Pmn2_1.", "The crystal comes out as a metal with its U, which suits insulators: a U favours moments, and an order of charges or orbitals that would open a gap can be missed."]}, "run_times": {"this_property": ["Our DFT code, r²SCAN+U single point with Bader charges (20 atoms, 420 k-points, spin-polarised): 81 s on 16 vCPUs (AMD EPYC)."]}}